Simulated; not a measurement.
{"formula": "C3N3Cl3", "space_group": "C2/c", "property": "band gap under pressure", "method": {"name": "r²SCAN+rVV10, from cells of slightly less and more volume with the shape and atoms relaxed, at 0 K", "program": "dft", "known_error": "In our tests of r²SCAN on nine mostly stiff crystals without moments, the gap's dE/d ln V was on average 1.0 eV from the measured one and its dE/dP 7 meV per GPa, though a soft crystal's error per GPa can be many times that."}, "notes": ["Its molecules, chains or layers are only weakly bound to one another, so the modulus, and any slope per GPa, is rough.", "The remaining notes are on the crystal's structure and ground state.", "In a crystal of molecules, the gap in r²SCAN+rVV10 was typically 35 to 45% narrower than by G₀W₀ in our tests."], "caution": "Some of these results are doubtful; see the notes after them.", "values": {"gap_slope_with_pressure_meV_per_GPa": -148, "gap_slope_with_log_volume_eV": 1.83, "least_direct_gap_slope_with_log_volume_eV": null, "hydrostatic_bulk_modulus_GPa": 12.4}, "structure": {"cell": {"a": 12.795, "b": 7.375, "c": 7.32, "beta": 120.1}, "sites": [["C", "4e", 0, 0.1561, 0.25], ["C", "8f", 0.0899, 0.4162, 0.2615], ["N", "4e", 0, 0.5151, 0.25], ["N", "8f", 0.0958, 0.2368, 0.2613], ["Cl", "4e", 0, 0.9245, 0.25], ["Cl", "8f", 0.2094, 0.4671, 0.7768]], "relaxed_in": "r²SCAN+rVV10", "starting_structure": "a calculated one from the Materials Project"}, "ground_state": {"method": "r²SCAN+rVV10", "program": "dft", "energy_above_hull_meV_per_atom": 103, "band_gap_eV": 4.03, "magnetic_order": "none"}, "notes_on_the_results": {"notes": ["With 2% less and more volume (steps of 0.02 in ln V), and the shape and atoms relaxed, the pressure changes by +0.27 and −0.23 GPa, which is a bulk modulus of 12.4 GPa. Each 1% of volume changes a by 0.18%, b by 0.24% and c by 0.51%, and the angles too.", "The r²SCAN+rVV10 gap changes by −37 meV when squeezed and by +36 meV when stretched, so dE/d ln V is 1.83 eV and dE/dP is −147.9 meV per GPa.", "The least direct gap changes by −33 meV when squeezed and by +23 meV when stretched. Those make no single slope. The squeezed side alone gives a dE/d ln V of 1.66 eV and the stretched side 1.16, and neither counts as a result."]}, "run_times": {"this_property": ["r²SCAN+rVV10 relaxation in a fixed cell, 9 runs (18 atoms, 5×5×5 k-mesh): from 4 s (1 step) to 33 s (5 steps) on 16 vCPUs, summing to 2.6 min.", "r²SCAN+rVV10 single point with band energies, 3 runs (18 atoms, bands at 51 k-points): from 4 s (3×3×3 k-mesh) to 12 s (30 k-points) on 16 vCPUs, summing to 27 s.", "Together these used 49 vCPU-minutes."]}}